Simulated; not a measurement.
{"formula": "Sc5HfAg4", "space_group": "P4/mmm", "property": "optical response and colour of a metal", "method": {"name": "r²SCAN", "program": "dft", "known_error": "In our tests on 21 metals, its reflectance near 633 nm missed the measured one by 4 percentage points in the median, but by 19 to 28 in copper, TiN and AuAl₂, and in an earlier test by 38 in VN."}, "notes": ["The spectrum is that of independent particles, without local fields or spin–orbit coupling. The free electrons' damping isn't calculated, but taken as 0.1 eV. The transitions between bands are smeared by 0.1 eV, and their lifetimes, which would smooth peaks and dips, are left out.", "A reflectance is a flat surface's at normal incidence, and the colour is that of its mirror reflection in daylight. They and ε are means over polarisations. The film is free-standing and has that mean ε, and the sunlight is AM1.5G. The sphere is far smaller than the wavelength, and a value for a range is a mean over photon energy. The dip is the lowest clear local minimum from 390 to 750 nm, and its place is only rough.", "r²SCAN puts the filled d bands of Ag too high, so any transitions from them begin too low, in a true metal by some tenths of an eV.", "The lowest plasmon is taken as the first energy at which ε₁ rises through zero with an ε₂ under 2, or under 5 if that zero is sharp. The strongest peak of energy loss can lie far higher. Over 8 eV ε₁ often grazes zero, so the plasmon can be many eV wide, and another zero could have counted. Its energy hasn't been tested against measurement."], "structure": {"cell": {"a": 3.342, "c": 18.416}, "sites": [["Sc", "1a", 0, 0, 0], ["Sc", "2g", 0, 0, 0.1909], ["Sc", "2g", 0, 0, 0.3846], ["Hf", "1d", 0.5, 0.5, 0.5], ["Ag", "2h", 0.5, 0.5, 0.0948], ["Ag", "2h", 0.5, 0.5, 0.287]], "relaxed_in": "r²SCAN", "starting_structure": "a calculated one from the Alexandria database"}, "values": {"unscreened_plasma_energy_of_free_electrons_eV": 3.71, "least_unscreened_plasma_energy_over_polarisations_eV": 2.21, "polarisation_of_plasmon_and_onset": "across c", "lowest_plasmon_eV": 11.72, "interband_onset_eV": null, "reflectance_percent": {"450 nm": 44, "550 nm": 40, "633 nm": 48, "650 nm": 51}, "permittivity_at_633_nm": {"ε1": -2.8, "ε2": 8.7}, "dip_in_reflectance": {"wavelength_nm": 490, "reflectance_percent": 39}, "interband_ε2": {"0.5 eV": 66, "0.75 eV": 52, "1 eV": 25, "1.25 eV": 16, "1.5 eV": 11, "2 eV": 8.4, "3 eV": 8.7, "5 eV": 5.7}, "plasmonic_quality_−ε1/ε2_at_633_nm": 0.32, "colour_CIELAB": {"L*": 71, "a*": 7, "b*": -1, "C*": 7}, "sunlight_absorbed_by_an_opaque_piece_percent": 41, "daylight_through_a_10_nm_film_percent": 44, "width_of_hyperbolic_range_eV": 0.0, "absorption_of_a_small_sphere_in_water_um2_per_um3": {"400 to 700 nm": 26, "700 to 1350 nm": 7.9}, "mean_interband_ε2_from_800_to_2500_nm": 31}, "ground_state": {"method": "r²SCAN", "program": "dft", "energy_above_hull_meV_per_atom": 27, "magnetic_order": "none"}, "notes_on_the_results": {"notes": ["The free electrons' plasma energy is 3.71 eV (4.3 across c and 2.2 along c). The plasmon is given for light polarised across c, where the crystal conducts best. That polarisation's ε₁ first rises through zero at 2.17 eV, but with an ε₂ of 9.0 that is too damped to count as a plasmon. The lowest zero that is sharp, or has little loss, is the plasmon at 11.72 eV.", "Up to 8 eV, the mean ε₂ of the transitions between bands has local peaks of 11 at 2.7 eV and 8.7 at 6.2 eV. For light polarised across c, the ε₂ of the transitions between bands is already over 1 at 0.3 eV, the lowest energy that is looked at, so no onset is given. A clear window, in which it stays under 1 just above the plasmon, is looked for only where the plasmon lies under 5 eV.", "At 633 nm, depending on the polarisation, it reflects 47% across c and 51% along c, a contrast of 4 points.", "Between 0.5 and 5 eV, a small sphere of it in water absorbs with its most prominent peak at 3.96 eV, where its cross-section for each volume is 60 μm² per μm³ and ε is −0.82 + 5.4i for the polarisation that absorbs most. The sphere's plasmon needs ε₁ near −3.5 and a small ε₂.", "From 2.68 eV to 3.51 eV, ε₁ is negative for one polarisation and positive for another, and that is the widest of several such stretches. But to count as hyperbolic it has to be larger in size than ε₂ in both, and no such range is 0.05 eV wide. Within that stretch it comes nearest at 2.75 eV, where ε is −1.2 + 11i across c and 0.99 + 9.4i along c."]}, "run_times": {"this_property": ["r²SCAN single point with independent-particle optics (10 atoms, 324 k-points, 162-point k-mesh for the optics, 172 bands, k·p interpolation between the k-points): 95 s on 4 vCPUs (Intel Xeon)."]}}